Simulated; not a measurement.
{"formula": "Ba2PdGa3", "space_group": "Pmm2", "property": "relaxed structure and formation energy", "method": {"name": "r²SCAN", "program": "dft", "known_error": "On alloys and other crystals with few anions or none in our tests, it missed measured formation enthalpies by 0.05 eV per atom and volumes by 1.5% on average. Its competing phases and elements may have used any of our builds. Put on one zero, their energies agreed within 0.13 meV per atom in nine of ten, but about one magnetic run in fifty ended in another state."}, "notes": ["A learned potential took the relaxation's first steps, and DFT finished it. No distortion of lower symmetry was looked for, except any that an order of spins or orbitals brings, so the crystal may be unstable against one.", "The hull is built from a list of measured and predicted phases of these elements, in the same method. Most of those were relaxed by a learned potential and then loosely by DFT, which in a few left the potential's cell as it was.", "In our tests the cohesive energies of 22 transition metals missed by 0.4 eV per atom on average, and a compound carries its elements' errors in proportion.", "The states at the Fermi level are averaged over about 0.1 eV.", "A label such as Ba1 counts that element's sites, in the structure's order.", "The formation energy is relative to bcc Ba, fcc Pd (ferromagnetic in r²SCAN, unlike the real metal; the moments lower that metal by about 10 meV per Pd atom) and α-Ga.", "Our list of phases has no other structure of this formula, so none was compared."], "caution": "Some of these results are doubtful; see the notes after them.", "structure": {"cell": {"a": 4.411, "b": 4.942, "c": 7.711}, "sites": [["Ba", "1a", 0, 0, 0], ["Ba", "1c", 0.5, 0, 0.4871], ["Pd", "1b", 0, 0.5, 0.327], ["Ga", "1b", 0, 0.5, 0.6607], ["Ga", "1d", 0.5, 0.5, 0.1571], ["Ga", "1d", 0.5, 0.5, 0.823]], "relaxed_in": "r²SCAN", "before_relaxation": {"source": "a calculated one from the Alexandria database", "space_group": "Pmm2", "cell": {"a": 4.459, "b": 4.909, "c": 7.829}, "sites": [["Ba", "1a", 0, 0, 0], ["Ba", "1c", 0.5, 0, 0.487], ["Pd", "1b", 0, 0.5, 0.3273], ["Ga", "1b", 0, 0.5, 0.6605], ["Ga", "1d", 0.5, 0.5, 0.1588], ["Ga", "1d", 0.5, 0.5, 0.8247]]}}, "values": {"formation_energy_eV_per_atom": -0.588, "energy_above_hull_meV_per_atom": 53, "cohesive_energy_eV_per_atom": 3.37, "band_gap_eV": 0.0, "states_at_fermi_level_per_eV_per_atom": 0.34, "unenhanced_sommerfeld_coefficient_mJ_per_K2_per_mol_of_atoms": 0.79, "density_g_per_cm3": 5.83, "volume_Å3_per_atom": 28.02, "magnetic_order": "antiferromagnetic", "kind_of_order_is_decided_in_this_method": true, "net_moment_μB_per_formula_unit": 0.0, "dimensions_of_bonding": 3, "is_polar": true, "nearest_neighbours_Å": {"Ga–Ga": 2.54, "Pd–Ga": 2.57, "Ba–Ga": 3.53, "Ba–Pd": 3.53}, "neighbours": {"Ba1": "10 Ga (4 at 3.53, 4 at 3.58 and 2 at 3.60 Å) and 2 Pd at 3.53 Å", "Ba2": "4 Pd at 3.53 Å and 8 Ga (2 at 3.55, 4 at 3.57 and 2 at 3.58 Å)", "Pd": "3 Ga at 2.57 Å and 6 Ba at 3.53 Å", "Ga1": "2 Ga at 2.54 Å, 1 Pd at 2.57 Å and 6 Ba (4 at 3.57 and 2 at 3.60 Å)", "Ga2": "2 Pd at 2.57 Å, 1 Ga at 2.58 Å and 6 Ba (4 at 3.53 and 2 at 3.55 Å)", "Ga3": "3 Ga (2 at 2.54 and 1 at 2.58 Å) and 6 Ba at 3.58 Å"}, "lowest_mixture_of_other_formulas": [{"formula": "BaGa2", "space_group": "P6/mmm", "share_of_atoms": 0.5, "formation_energy_eV_per_atom": -0.577, "structure_is_from": "the Materials Project"}, {"formula": "BaPdGa", "space_group": "P2_13", "share_of_atoms": 0.5, "formation_energy_eV_per_atom": -0.705, "structure_is_from": "Alexandria"}], "energy_above_that_mixture_meV_per_atom": 53}, "notes_on_the_results": {"notes": ["Only some starts reach its moments, and DFT often gives such a metal moments that the real one lacks, so this one's may not be real."]}, "run_times": {"relaxation_and_ground_state": ["The learned potential PET-MAD, first guess at the structure, which DFT may not use (6 atoms): 14 s on 4 vCPUs (AMD EPYC).", "r²SCAN single point, 10 runs: from 7 s (6 atoms, 192 k-points, light settings) to 62 s (6 atoms, 540 k-points, spin-polarised) on 4 vCPUs, summing to 4.1 min.", "r²SCAN single point, 3 runs (spin-polarised): from 27 s (12 atoms, 96 k-points, light settings) to 54 s (12 atoms, 288 k-points) on 16 vCPUs (Intel Xeon), summing to 1.9 min.", "r²SCAN relaxation, 5 runs: from 21 s (6 atoms, 224 k-points, spin-polarised, 4 steps) to 50 s (6 atoms, 540 k-points, spin-polarised, 5 steps) on 16 vCPUs (Intel Xeon), summing to 3.0 min.", "r²SCAN relaxation (6 atoms, 224 k-points, 5 steps): 51 s on 4 vCPUs (Intel Xeon).", "r²SCAN single point with band energies (12 atoms, 288 k-points, bands at 136 k-points, spin-polarised): 86 s on 16 vCPUs (Intel Xeon).", "Together these used 2.0 vCPU-hours."]}}